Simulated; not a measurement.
{"formula": "YAgTeS", "space_group": "P2_1", "property": "refractive index and optical absorption", "method": {"name": "r²SCAN+rVV10 by independent particles, moved to HSE06's gap, without excitons, local fields, phonons or spin–orbit coupling", "program": "dft", "known_error": "In our tests on 54 crystals with direct gaps over 1.2 eV, it missed the refractive index measured below the gap by 3% on average, while Abbe numbers were about a quarter too high, and absorption near the edge was often only half the measured."}, "notes": ["If p, d or f levels of Te form a band edge, spin–orbit coupling mixes them, which can brighten a weak or forbidden transition, though not one that parity forbids, and can shrink the spread between polarisations.", "The onsets share the error of HSE06's gap. In our tests on 80 compounds of Cu or Ag, HSE06 missed the measured gap by 0.35 eV on average, and was usually too narrow.", "The remaining notes are on the crystal's structure and ground state.", "r²SCAN+rVV10 puts Cu's and Ag's filled d levels too high, so such a compound's gap is typically 0.6 to 1.1 eV too narrow, and can close."], "caution": "Some of these results are doubtful; see the notes after them.", "values": {"refractive_index_at_long_wavelengths": 2.9, "electronic_permittivity": 8.41, "refractive_index_at_589_nm": 3.43, "refractive_index_at_589_nm_by_polarisation": {"at 33° from c": 3.39, "at 31° from a": 3.45, "along b": 3.47}, "birefringence_at_long_wavelengths": 0.117, "birefringence_at_589_nm": 0.081, "abbe_number": null, "onset_of_direct_absorption_at_1_per_μm_eV": 2.0, "onset_above_band_gap_eV": 0.55, "onset_of_direct_absorption_at_10_per_μm_eV": 2.55, "direct_absorption_at_589_nm_per_μm": 2.5, "efficiency_of_an_ideal_solar_cell_0.5_μm_thick_by_direct_absorption_percent": 20.4}, "structure": {"cell": {"a": 4.334, "b": 6.839, "c": 6.831, "beta": 92.01}, "sites": [["Ag", "2a", 0.0036, 0, 0.2494], ["Y", "2a", 0.2254, 0.4734, 0.2917], ["Te", "2a", 0.2919, 0.1912, 0.944], ["S", "2a", 0.2567, 0.7821, 0.5474]], "relaxed_in": "r²SCAN+rVV10", "starting_structure": "a calculated one from the Open Quantum Materials Database"}, "ground_state": {"method": "r²SCAN+rVV10", "program": "dft", "energy_above_hull_meV_per_atom": 92, "magnetic_order": "none"}, "notes_on_the_results": {"notes": ["Every transition is moved up by 0.41 eV, which makes the least direct gap 1.48 eV, as in HSE06. The band gap in HSE06 is 1.46 eV, and without phonons nothing is absorbed between the two.", "The transition across r²SCAN+rVV10's least direct gap, at Γ, is weak: its Kane energy 2|p|²/m is 0.19 eV, as a mean over polarisations. The first transition at that point whose mean Kane energy is 1 eV or more lies 0.55 eV higher.", "Direct absorption that is under 1 per μm, but can still matter in a thick piece, begins at the least direct gap of 1.48 eV.", "Some polarisation reaches 1 per μm at 1.79 eV, and at 2.20 eV all of them do, a spread of 0.40 eV. The first polarisation lies along b and the last perpendicular to the ab plane, 90° apart.", "Up to 8 eV, the mean ε₂, smoothed by 0.1 eV, has peaks of 9.2 at 3.1 eV and 9.7 at 4.0 eV.", "Light of 589 nm lies above the direct gap, so the index there is the real part of a complex one, which we haven't tested and which can change fast with the wavelength. The mean index rises by 0.8546 from 656 to 486 nm, for an Abbe number of 2.9, which doesn't count, since the crystal absorbs at or near those wavelengths.", "Sunlight (AM1.5G) offers 30.5 mA/cm² above the band gap of 1.46 eV, of which a film 500 nm thick on a mirror, with no reflection at its front, absorbs 19.3. With only the radiative loss of a perfect absorber with that gap, a film's efficiency would be 20.4%.", "Spin–orbit coupling, which is left out, narrows the least direct gap by 0.07 eV, and may move the onsets by as much."]}, "run_times": {"this_property": ["HSE06 single point with band energies (8 atoms, 72 k-points, bands at 5 k-points): 30 s on 16 vCPUs (AMD EPYC).", "r²SCAN+rVV10 single point with independent-particle optics (8 atoms, 90 k-points, 45-point k-mesh for the optics, 100 bands, k·p interpolation between the k-points): 42 s on 4 vCPUs (Intel Xeon).", "r²SCAN+rVV10 single point with independent-particle optics (8 atoms, 90 k-points, 1 k-point for the optics, 23 empty bands): 34 s on 4 vCPUs (Intel Xeon).", "Together these used 13 vCPU-minutes."]}}